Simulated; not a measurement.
{"formula": "Sb2S3", "space_group": "Pnma", "property": "the electronic and static permittivities, Born charges and optical vibrations at Γ", "method": {"name": "the dielectric response, starting from the crystal as relaxed in LDA", "program": "our DFT code", "run_in": "LDA", "as_run": ["Our DFT code calculated the response to a field and the vibrations at Γ by perturbation theory in LDA, for the relaxed crystal. The k-mesh may be coarse for the vibrations. It wasn't refined further, since a small error in their forces would change the static permittivity by under 4%."], "by_quantity": ["birefringence: LDA, of the electrons alone, at long wavelengths; in size", "refractive index: LDA, of the electrons alone, at long wavelengths"], "in_general": "Perturbation theory gives the electronic permittivity and, except in most magnets, the Born charges. Where it can't take the ground state's functional, another stands in. Harmonic vibrations give the ions' part. Against measurements, r²SCAN's electronic permittivity was typically 5% off (HSE06's 2%), at worst 31% high or 66% low, and the top frequency 3%. Across 120 crystals, r²SCAN's static permittivity was typically 4% off below 20, and 21% above. Our DFT code gives the electrons' response and force constants. A repeat uses VASP. Our own scripts take slopes where runs give only forces or Berry phases, impose symmetry and sum rules, find the modes, and apply Gonze and Lee's formulas.", "caveats": ["In our tests r²SCAN's ε∞ was 7% above measurement in GaAs, but 29% in Cu₂O, whose band edge has d states."]}, "notes": ["Our DFT code calculated the response to a field and the vibrations at Γ by perturbation theory in LDA, for the relaxed crystal. The k-mesh may be coarse for the vibrations. It wasn't refined further, since a small error in their forces would change the static permittivity by under 4%."], "caution": "Some of these results are doubtful; see the notes after them.", "structure": {"cell": {"a": 11.032, "b": 3.811, "c": 10.801}, "sites": [["Sb", "4c", 0.0207, 0.25, 0.1742], ["Sb", "4c", 0.344, 0.25, 0.9671], ["S", "4c", 0.0499, 0.25, 0.6271], ["S", "4c", 0.2123, 0.25, 0.3069], ["S", "4c", 0.3743, 0.25, 0.5583]], "relaxed_in": "LDA", "starting_structure": "a measured one from the Crystallography Open Database"}, "values": {"electronic_permittivity": 16.52, "static_permittivity": 77.5, "refractive_index": 4.065, "birefringence": 0.863, "lowest_optical_vibration_at_Γ_in_cm⁻¹": 28, "highest_vibration_at_Γ_without_the_longitudinal_shift_in_cm⁻¹": 323, "highest_vibration_at_Γ_with_the_longitudinal_shift_in_cm⁻¹": 323}, "notes_on_the_results": {"notes": ["Electronic permittivity ε∞, with the ions held: 12.36 along a, 19.17 along b and 18.05 along c, with a mean of 16.52. Well below the gap and above the vibrations, the mean gives a refractive index of 4.065, and the birefringence is 0.863. Light that passes straight through the layers has indices of 4.248 and 4.378, which differ by 0.131. In LDA, whose gaps are usually too narrow, the least direct gap is only 1.09 eV, so the index and the figures that follow from it may be too large. In our tests r²SCAN's ε∞ was 7% above measurement in GaAs, but 29% in Cu₂O, whose band edge has d states.", "Born charges in e, as means over directions: Sb1 +5.17 (principal values +2.61, +5.62 and +7.28), Sb2 +4.95 (principal values +3.27, +4.43 and +7.15), S1 −3.47 (principal values −4.36, −4.09 and −1.95), S2 −3.05 (principal values −3.89, −3.64 and −1.62), S3 −3.60 (principal values −4.78, −4.34 and −1.69).", "Static permittivity, with the ions free and the cell held: 18.5 along a, 109 along b and 105 along c, with a mean of 77.5. For a field straight across the layers it is 18.5. Of the 61.0 that the ions add to the mean, 19.6 comes from the vibration at 121 cm⁻¹ (kinetic energy 72% S and 28% Sb), 16.0 from that at 89 cm⁻¹ (54% Sb and 46% S) and 9.82 from that at 58 cm⁻¹ (90% Sb). The lowest vibration that adds 0.1 or more is at 35 cm⁻¹ (82% Sb and 18% S), and adds 0.24. The polar vibrations' mean frequency, weighted by what each adds and taken over inverse squares, is 82 cm⁻¹.", "Optical vibrations at Γ, without the longitudinal shift, run from 28 to 323 cm⁻¹, and number 57. The lowest one's kinetic energy is 82% Sb and 18% S, and the highest one's 81% S and 19% Sb. With the field that a long polar wave brings, the highest frequency in any direction is 323 cm⁻¹."], "on_the_method": {"caveats": ["In LDA, whose gaps are usually too narrow, the least direct gap is only 1.09 eV, so the index and the figures that follow from it may be too large."]}}, "run_times": {"this_calculation": ["Our DFT code, LDA DFPT Γ-point phonons, permittivity and Born charges with their ground state (20 atoms, 48 k-points, 256-point k-mesh for the field's response in a reduced basis): 11 min on 16 vCPUs (Intel Xeon).", "Our DFT code, LDA DFPT permittivity and Born charges with their ground state (20 atoms, 224 k-points, 1,152-point k-mesh for the field's response in a reduced basis): 4.1 min on 32 vCPUs (AMD EPYC).", "Together these used 5.2 vCPU-hours."]}}